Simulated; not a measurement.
{"formula": "BiNiCrO5", "space_group": "P-1", "property": "infrared spectrum", "method": {"name": "r²SCAN+U (U = 2.4 eV on Ni and 1 eV on Cr), from the harmonic vibrations at Γ and the Born charges, with those charges from Berry phases, and with the electronic permittivity in HSE06", "program": "dft", "known_error": "In our tests of r²SCAN on 200 measured infrared and Raman lines of 41 crystals, half of the frequencies were within 1.6% and nine in ten within 7%, soft ones worst, but no intensity was compared with a measurement; none of those tests was on a magnet."}, "notes": ["In our tests HSE06's electronic permittivity was 5% below the measured one in MnO, and 7 to 25% below PBEsol+U's in four oxides.", "By symmetry, the optical modes are 24Ag, seen in Raman spectra alone; and 21Au, seen in infrared spectra alone.", "Only a few kinds of bond are examined in naming a mode's motion, so it may also stretch others.", "The lines are at their harmonic, transverse frequencies. Stability away from Γ wasn't calculated. Intensities are areas, averaged over directions and for a mole of the formula as it's written. A relative one has the largest as 100, and is null where symmetry forbids the line. Only the main shares of the kinetic energy are given.", "The values leave out spin–orbit coupling.", "The remaining notes are on the crystal's structure and ground state.", "In our tests on oxides, the gap in r²SCAN with a U missed measured ones by 0.5 eV on average, and was about as often too wide as too narrow.", "r²SCAN+U can choose the wrong magnetic order, or give one to a crystal that really has none."], "caution": "Some of these results are doubtful; see the notes after them.", "values": {"infrared_active_lines": 21, "strongest_line_cm-1": 750, "its_intensity_km_per_mol": 1136, "total_intensity_km_per_mol": 7743, "highest_polar_longitudinal_frequency_cm-1": 906, "lines": [{"frequency_cm-1": 62, "symmetry": "Ag", "relative_intensity": null, "raman_active": true, "kinetic_energy": "Bi 90%"}, {"frequency_cm-1": 86, "symmetry": "Ag", "relative_intensity": null, "raman_active": true, "kinetic_energy": "Bi 97%"}, {"frequency_cm-1": 109, "symmetry": "Au", "relative_intensity": 13, "raman_active": false, "kinetic_energy": "Bi 45%, O 26%, Ni 15%"}, {"frequency_cm-1": 112, "symmetry": "Au", "relative_intensity": 20, "raman_active": false, "kinetic_energy": "Bi 41%, O 28%, Ni 25%"}, {"frequency_cm-1": 129, "symmetry": "Ag", "relative_intensity": null, "raman_active": true, "kinetic_energy": "O 52%, Cr 31%"}, {"frequency_cm-1": 132, "symmetry": "Ag", "relative_intensity": null, "raman_active": true, "kinetic_energy": "Bi 44%, O 28%"}, {"frequency_cm-1": 137, "symmetry": "Au", "relative_intensity": 12, "raman_active": false, "kinetic_energy": "Bi 36%, O 33%, Cr 27%"}, {"frequency_cm-1": 157, "symmetry": "Ag", "relative_intensity": null, "raman_active": true, "kinetic_energy": "Ni 54%, Cr 18%, O 17%"}, {"frequency_cm-1": 162, "symmetry": "Ag", "relative_intensity": null, "raman_active": true, "kinetic_energy": "O 58%, Cr 23%"}, {"frequency_cm-1": 194, "symmetry": "Ag", "relative_intensity": null, "raman_active": true, "kinetic_energy": "O 36%, Ni 29%, Bi 22%"}, {"frequency_cm-1": 197, "symmetry": "Au", "relative_intensity": 2, "raman_active": false, "kinetic_energy": "O 70%, Ni 23%"}, {"frequency_cm-1": 204, "symmetry": "Ag", "relative_intensity": null, "raman_active": true, "kinetic_energy": "O 51%, Ni 40%"}, {"frequency_cm-1": 220, "symmetry": "Ag", "relative_intensity": null, "raman_active": true, "kinetic_energy": "Ni 52%, O 29%"}, {"frequency_cm-1": 221, "symmetry": "Au", "relative_intensity": 49, "raman_active": false, "kinetic_energy": "O 54%, Ni 27%"}, {"frequency_cm-1": 230, "symmetry": "Au", "relative_intensity": 17, "raman_active": false, "kinetic_energy": "O 77%, Ni 20%"}, {"frequency_cm-1": 235, "symmetry": "Ag", "relative_intensity": null, "raman_active": true, "kinetic_energy": "O 69%, Cr 23%"}, {"frequency_cm-1": 243, "symmetry": "Au", "relative_intensity": 4, "raman_active": false, "kinetic_energy": "Ni 54%, O 34%"}, {"frequency_cm-1": 261, "symmetry": "Au", "relative_intensity": 2, "raman_active": false, "kinetic_energy": "O 52%, Ni 34%"}, {"frequency_cm-1": 269, "symmetry": "Ag", "relative_intensity": null, "raman_active": true, "kinetic_energy": "O 56%, Ni 35%"}, {"frequency_cm-1": 271, "symmetry": "Au", "relative_intensity": 21, "raman_active": false, "kinetic_energy": "O 53%, Ni 29%, Cr 17%", "motion": "stretches Ni–O"}, {"frequency_cm-1": 291, "symmetry": "Ag", "relative_intensity": null, "raman_active": true, "kinetic_energy": "O 70%, Ni 22%", "motion": "stretches Ni–O"}, {"frequency_cm-1": 306, "symmetry": "Au", "relative_intensity": 13, "raman_active": false, "kinetic_energy": "O 86%", "motion": "bends CrO₄ groups"}, {"frequency_cm-1": 324, "symmetry": "Ag", "relative_intensity": null, "raman_active": true, "kinetic_energy": "O 88%", "motion": "bends CrO₄ groups"}, {"frequency_cm-1": 328, "symmetry": "Au", "relative_intensity": 40, "raman_active": false, "kinetic_energy": "O 79%", "motion": "stretches Ni–O"}, {"frequency_cm-1": 339, "symmetry": "Ag", "relative_intensity": null, "raman_active": true, "kinetic_energy": "O 91%", "motion": "bends CrO₄ groups"}, {"frequency_cm-1": 345, "symmetry": "Au", "relative_intensity": 48, "raman_active": false, "kinetic_energy": "O 78%, Cr 19%", "motion": "bends CrO₄ groups"}, {"frequency_cm-1": 360, "symmetry": "Ag", "relative_intensity": null, "raman_active": true, "kinetic_energy": "O 76%, Cr 19%", "motion": "bends CrO₄ groups"}, {"frequency_cm-1": 370, "symmetry": "Au", "relative_intensity": 10, "raman_active": false, "kinetic_energy": "O 84%", "motion": "bends CrO₄ groups"}, {"frequency_cm-1": 384, "symmetry": "Ag", "relative_intensity": null, "raman_active": true, "kinetic_energy": "O 90%"}, {"frequency_cm-1": 392, "symmetry": "Au", "relative_intensity": 4, "raman_active": false, "kinetic_energy": "O 89%", "motion": "bends CrO₄ groups"}, {"frequency_cm-1": 397, "symmetry": "Ag", "relative_intensity": null, "raman_active": true, "kinetic_energy": "O 86%", "motion": "bends CrO₄ groups"}, {"frequency_cm-1": 408, "symmetry": "Au", "relative_intensity": 11, "raman_active": false, "kinetic_energy": "O 95%", "motion": "bends CrO₄ groups"}, {"frequency_cm-1": 432, "symmetry": "Ag", "relative_intensity": null, "raman_active": true, "kinetic_energy": "O 96%", "motion": "bends CrO₄ groups"}, {"frequency_cm-1": 445, "symmetry": "Au", "relative_intensity": 38, "raman_active": false, "kinetic_energy": "O 95%", "motion": "stretches Ni–O and Bi–O"}, {"frequency_cm-1": 479, "symmetry": "Ag", "relative_intensity": null, "raman_active": true, "kinetic_energy": "O 97%", "motion": "stretches Bi–O"}, {"frequency_cm-1": 509, "symmetry": "Au", "relative_intensity": 79, "raman_active": false, "kinetic_energy": "O 91%", "motion": "stretches Bi–O"}, {"frequency_cm-1": 578, "symmetry": "Ag", "relative_intensity": null, "raman_active": true, "kinetic_energy": "O 97%", "motion": "stretches Bi–O and Ni–O"}, {"frequency_cm-1": 702, "symmetry": "Ag", "relative_intensity": null, "raman_active": true, "kinetic_energy": "O 75%, Cr 25%", "motion": "stretches Cr–O antisymmetrically"}, {"frequency_cm-1": 749, "symmetry": "Ag", "relative_intensity": null, "raman_active": true, "kinetic_energy": "O 67%, Cr 32%", "motion": "stretches Cr–O antisymmetrically"}, {"frequency_cm-1": 750, "symmetry": "Au", "relative_intensity": 100, "raman_active": false, "kinetic_energy": "O 82%, Cr 18%", "motion": "stretches Cr–O antisymmetrically"}, {"frequency_cm-1": 768, "symmetry": "Au", "relative_intensity": 97, "raman_active": false, "kinetic_energy": "O 71%, Cr 28%", "motion": "stretches Cr–O antisymmetrically"}, {"frequency_cm-1": 811, "symmetry": "Au", "relative_intensity": 43, "raman_active": false, "kinetic_energy": "O 89%", "motion": "stretches Cr–O"}, {"frequency_cm-1": 821, "symmetry": "Ag", "relative_intensity": null, "raman_active": true, "kinetic_energy": "O 89%", "motion": "stretches Cr–O"}, {"frequency_cm-1": 851, "symmetry": "Ag", "relative_intensity": null, "raman_active": true, "kinetic_energy": "O 77%, Cr 23%", "motion": "stretches Cr–O"}, {"frequency_cm-1": 854, "symmetry": "Au", "relative_intensity": 59, "raman_active": false, "kinetic_energy": "O 75%, Cr 25%", "motion": "stretches Cr–O antisymmetrically"}]}, "structure": {"cell": {"a": 5.22, "b": 6.76, "c": 6.804, "alpha": 111.32, "beta": 106.32, "gamma": 96.34}, "sites": [["Bi", "2i", 0.1029, 0.2636, 0.0321], ["Ni", "2i", 0.3312, 0.8593, 0.7372], ["Cr", "2i", 0.34, 0.3119, 0.6095], ["O", "2i", 0.0809, 0.2773, 0.3748], ["O", "2i", 0.2369, 0.1412, 0.7229], ["O", "2i", 0.2692, 0.9961, 0.0524], ["O", "2i", 0.3676, 0.735, 0.4283], ["O", "2i", 0.4136, 0.5835, 0.7948]], "relaxed_in": "r²SCAN+U (U = 2.4 eV on Ni and 1 eV on Cr)", "starting_structure": "a calculated one from the Open Quantum Materials Database"}, "ground_state": {"method": "r²SCAN+U", "program": "dft", "energy_above_hull_meV_per_atom": 50, "magnetic_order": "ferrimagnetic"}, "notes_on_the_results": {"notes": ["The second strongest line, at 768 cm⁻¹, is 97% as strong as the strongest, so a small error could make them change places.", "The Born charges, as means over directions and each element's atoms, are 4.54 for Bi, 2.36 for Ni, 4.14 for Cr and −2.21 for O. A line's dipole needn't follow from the mean Born charges, since their principal values run from 3.07 to 5.67 for Bi, from 3.09 to 5.30 for Cr and from −4.76 to −0.64 for O."]}, "run_times": {"this_property": ["r²SCAN+U finite-difference Γ-point phonons with their ground state (16 atoms, 200 k-points, spin-polarised): 45 min on 16 vCPUs (Intel Xeon).", "r²SCAN+U single point with Berry-phase polarisation, 49 runs (16 atoms, 252 k-points, spin-polarised): 62 s to 2.3 min each on 16 vCPUs (Intel Xeon), summing to 81 min.", "HSE06 single point (16 atoms, 48 k-points, spin-polarised): 4.8 min on 16 vCPUs (AMD EPYC).", "HSE06 DFPT permittivity and Born charges with their ground state (16 atoms, 48 k-points, further k-points of its own for the field's response, spin-polarised): 16 min on 32 vCPUs (Intel Xeon).", "Together these used 43 vCPU-hours."]}}